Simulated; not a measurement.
{"material": "amorphous SiO₂/largely crystalline HfO₂ with an oxide layer of 50% Li and 50% Sr", "family": "dipole layers between amorphous silica and largely crystalline hafnia", "design": {"dopant": "Sr", "codopant": "Li", "share": 50}, "added_cations_1e14_per_cm2": {"Li": 3.63, "Sr": 3.63}, "method": "Learned potentials made this structure. NEP89 quenched the two films, and PET-MAD relaxed them, and then, with every mass set to 25 u, melted the middle of the stack at 5000 K, held it at 3200 K for 4.5 ps, cooled it to 1400 K in 9 ps and then to 100 K, and relaxed it. r²SCAN at 500 eV (PAW, Γ point, dipole correction) then relaxed it for up to 12 steps, towards 0.12 eV/Å. Atoms tagged 0 stayed where the potentials put them, and those tagged 2 moved as one body. The undoped stacks' and crystalline oxides' values were calculated beforehand in the DFT code, with the same PAW files. A threshold shift is the vacuum step of a blank, which is the same stack with a layer of HfO₂, less this stack's.", "check_against_measurements": "This method missed its check: for six elements, differences between mean shifts were 0.32 V off, where 0.25 was allowed and predicting no change gives 0.44. That supports a large change's direction, and not its size. The other quantities are unchecked. No measured shift was compared for Li. Measured with Sr alone, in other stacks: the most negative of five caps of unknown dose (Kirsch et al., Applied Physics Letters, 2008), whose shifts were 0.25 to 0.6 V in size (Sivasubramani et al., VLSI Symposium 2007).", "limits": "There is no silicon channel, gate metal or fixed charge, and the layer was put at the interface by hand. The potentials have no explicit long-range electrostatics. PET-MAD's energies favour large dipoles more than r²SCAN's do, so it probably exaggerates differences between layers. The slab's free faces can set its gap. The melt's height is fixed by an assumed volume for each oxide, which the added thickness mostly repeats.", "note": "This is one small glass. Its step scatters from glass to glass by 0.6 to 1.2 V, depending on the layer, so only the mean of many is a prediction. A state's shares are as the DFT code divides it among the atoms, and another division would give other shares.", "zero_of_the_shifts": "The blank only adds HfO₂ to HfO₂, which should shift nothing, yet its vacuum step lies 0.26 ± 0.05 V from that of the stack with no layer, for an unknown cause. So the zero of these shifts is unsure by about that much, and those from the blank were mostly more negative than the measured ones.", "threshold_shift_of_all_cells_V": {"mean": -0.884, "standard_error": 0.082, "cells": 128, "mean_from_the_stack_with_no_layer": -0.619}, "r2SCAN": {"vacuum_step_hafnia_less_silica_eV": 0.242, "slab_gap_eV": 3.957, "highest_filled_state_shares": {"O": 0.96, "Si": 0.0, "Hf": 0.04, "Sr": 0.0, "Li": 0.0}, "lowest_empty_state_shares": {"O": 0.68, "Si": 0.23, "Hf": 0.04, "Sr": 0.03, "Li": 0.02}, "threshold_shift_V": -1.594, "largest_force_left_eV_per_angstrom": 0.082, "dopants": {"Li": {"effective_coordination_number": 3.18, "oxygen_bond_angstrom": 1.956, "share_of_its_oxygens_on_Si": 0.5, "share_of_its_oxygens_on_Hf": 0.64}, "Sr": {"effective_coordination_number": 4.72, "oxygen_bond_angstrom": 2.537, "share_of_its_oxygens_on_Si": 0.39, "share_of_its_oxygens_on_Hf": 0.67}}, "Si_O_Si_bridges": 44, "oxygens_on_one_Si": 8, "O_O_bonds": 0}, "structure_from_the_learned_potentials": {"cell_angstrom": [10.5, 10.5, 28.0], "elements": "O O O O Si O O Si O Si O Si O O O O O Si Si O O Si Si Si O Si O O O Si O O O Si Si O O O Si O Si O O Si O Si O O Si O O O O O Si O O O O O O Si O Si Si O O O Si O O Si O O Hf O O O O O Hf O Hf Hf O O O Hf Hf O Hf Hf O O Hf Hf O O O O O O O O O Hf O O Hf Hf O O O O O O O Hf O O O Hf Hf Hf O Hf Hf O O O Hf O O O Hf O O O Hf O Hf O Hf O O Sr O Li O Sr Li Sr O Li Li Sr O O", "tags": "11101010110011101010101001111111010100000111000000000001100111001111000111221212221211212222211111112212122121221211212111211122221221122111212211111111111111", "positions_angstrom": [[1.803, 6.22, 14.316], [7.775, 8.106, 9.823], [9.837, 4.384, 10.81], [5.884, 2.443, 5.492], [0.734, 1.821, 11.43], [0.564, 1.267, 5.407], [6.967, 0.417, 11.989], [8.22, 1.629, 8.292], [8.844, 5.888, 9.041], [3.765, 5.35, 10.521], [4.979, 0.571, 7.257], [3.121, 4.092, 7.674], [3.013, 1.531, 15.43], [2.892, 8.179, 9.599], [1.106, 8.367, 12.546], [8.508, 2.124, 5.252], [9.857, 2.27, 12.138], [9.2, 8.319, 5.869], [1.364, 7.983, 9.02], [8.0, 7.351, 5.263], [5.834, 1.083, 9.79], [5.835, 0.018, 8.51], [8.357, 8.091, 11.402], [1.862, 1.843, 8.769], [3.276, 1.653, 5.623], [4.338, 7.745, 9.043], [8.415, 1.638, 9.872], [3.149, 4.985, 9.058], [0.56, 9.078, 9.878], [3.18, 6.097, 13.449], [2.911, 5.886, 11.791], [0.796, 6.502, 9.511], [7.012, 6.582, 7.54], [9.941, 5.88, 10.208], [3.934, 6.487, 6.162], [3.979, 4.777, 13.972], [9.583, 1.3, 7.489], [5.411, 6.386, 5.467], [4.66, 1.943, 6.442], [0.157, 7.94, 5.22], [6.974, 6.236, 5.939], [1.067, 0.297, 11.856], [3.189, 1.838, 9.74], [8.882, 3.549, 11.877], [1.915, 0.639, 7.677], [9.534, 1.0, 5.885], [1.792, 3.168, 7.806], [2.84, 7.321, 5.302], [8.152, 7.243, 8.5], [7.395, 0.229, 8.104], [2.162, 9.77, 5.416], [4.149, 7.168, 7.603], [7.429, 4.682, 5.62], [3.195, 5.057, 6.387], [1.643, 8.293, 5.799], [4.567, 1.668, 12.182], [4.828, 6.613, 10.148], [9.048, 9.944, 5.618], [7.467, 2.858, 7.534], [7.312, 3.018, 11.457], [4.365, 3.911, 11.022], [7.073, 1.493, 10.81], [4.41, 3.12, 7.531], [1.981, 0.748, 6.032], [3.56, 2.44, 11.236], [0.626, 1.853, 9.801], [5.303, 9.067, 9.055], [2.059, 2.68, 11.891], [7.337, 3.072, 5.926], [9.196, 7.953, 7.472], [1.437, 8.235, 7.396], [0.406, 9.335, 11.511], [4.245, 5.727, 18.39], [6.872, 5.836, 18.353], [2.202, 0.64, 22.352], [0.449, 7.039, 22.776], [8.549, 4.379, 13.179], [2.205, 9.887, 20.768], [4.758, 9.936, 14.049], [5.703, 9.894, 20.765], [9.201, 0.641, 22.35], [5.702, 7.367, 20.965], [5.302, 4.09, 15.288], [5.702, 0.644, 22.349], [9.217, 9.205, 16.636], [6.84, 5.279, 15.382], [5.702, 2.117, 20.959], [9.044, 9.507, 18.592], [7.453, 8.481, 21.248], [7.453, 4.598, 22.722], [5.702, 5.893, 22.353], [0.454, 3.226, 21.25], [3.953, 4.598, 22.725], [6.114, 2.784, 14.16], [9.102, 0.629, 15.92], [8.678, 4.444, 15.174], [5.731, 8.018, 16.586], [2.516, 9.308, 16.764], [8.649, 0.853, 18.085], [1.602, 6.396, 17.71], [0.452, 4.596, 22.722], [9.203, 7.362, 20.956], [2.084, 3.992, 16.732], [7.455, 7.041, 22.775], [5.299, 3.145, 17.01], [7.453, 3.231, 21.248], [2.202, 7.359, 20.962], [7.41, 8.482, 19.077], [3.951, 8.479, 21.252], [6.029, 0.832, 13.718], [7.452, 9.849, 22.723], [0.451, 9.846, 22.719], [7.573, 3.345, 19.086], [2.202, 2.11, 20.961], [0.354, 1.705, 17.169], [3.977, 8.434, 19.102], [3.95, 7.039, 22.78], [5.684, 7.434, 18.377], [9.203, 2.112, 20.961], [0.367, 8.697, 19.081], [3.839, 3.235, 19.137], [2.392, 4.601, 18.615], [3.952, 3.23, 21.25], [2.162, 8.248, 18.281], [9.281, 9.398, 11.675], [9.408, 2.878, 18.104], [2.202, 5.89, 22.354], [5.702, 4.645, 20.767], [3.952, 1.79, 22.776], [3.954, 9.848, 22.725], [1.26, 2.326, 15.545], [7.451, 1.791, 22.774], [9.2, 9.89, 20.765], [0.594, 3.519, 19.134], [5.74, 4.228, 18.648], [9.203, 4.639, 20.764], [0.452, 1.788, 22.78], [0.261, 3.927, 14.813], [0.791, 5.545, 15.936], [9.62, 4.712, 17.169], [9.202, 5.892, 22.348], [0.186, 0.786, 14.722], [0.453, 8.476, 21.247], [2.204, 4.638, 20.769], [7.226, 7.925, 12.491], [5.042, 8.689, 11.97], [4.028, 7.426, 13.679], [4.576, 8.405, 15.231], [9.624, 6.327, 15.083], [3.764, 1.103, 17.62], [8.623, 5.499, 18.996], [2.196, 9.816, 14.317], [7.516, 0.111, 14.837], [0.244, 6.852, 13.265], [5.696, 3.516, 12.408], [7.656, 7.896, 15.08], [9.459, 6.841, 11.439], [8.535, 2.628, 16.112]]}, "structure_after_r2SCAN": {"cell_angstrom": [10.5, 10.5, 28.0], "elements": "O O O O Si O O Si O Si O Si O O O O O Si Si O O Si Si Si O Si O O O Si O O O Si Si O O O Si O Si O O Si O Si O O Si O O O O O Si O O O O O O Si O Si Si O O O Si O O Si O O Hf O O O O O Hf O Hf Hf O O O Hf Hf O Hf Hf O O Hf Hf O O O O O O O O O Hf O O Hf Hf O O O O O O O Hf O O O Hf Hf Hf O Hf Hf O O O Hf O O O Hf O O O Hf O Hf O Hf O O Sr O Li O Sr Li Sr O Li Li Sr O O", "tags": "11101010110011101010101001111111010100000111000000000001100111001111000111221212221211212222211111112212122121221211212111211122221221122111212211111111111111", "positions_angstrom": [[1.806, 6.433, 14.249], [7.771, 8.135, 9.797], [9.874, 4.43, 10.791], [5.884, 2.443, 5.492], [0.709, 1.9, 11.407], [0.564, 1.267, 5.407], [6.966, 0.509, 11.994], [8.22, 1.629, 8.292], [8.853, 5.903, 9.042], [3.729, 5.401, 10.502], [4.979, 0.571, 7.257], [3.121, 4.092, 7.674], [3.171, 1.809, 15.388], [2.901, 8.229, 9.581], [1.108, 8.468, 12.501], [8.508, 2.124, 5.252], [9.824, 2.332, 12.108], [9.2, 8.319, 5.869], [1.37, 8.028, 9.02], [8.0, 7.351, 5.263], [5.834, 1.09, 9.781], [5.835, 0.018, 8.51], [8.361, 8.151, 11.371], [1.862, 1.843, 8.769], [3.276, 1.653, 5.623], [4.336, 7.756, 9.042], [8.416, 1.647, 9.864], [3.128, 5.004, 9.039], [0.564, 9.15, 9.833], [3.153, 6.3, 13.357], [2.844, 5.98, 11.72], [0.804, 6.554, 9.502], [7.012, 6.582, 7.54], [9.959, 5.928, 10.205], [3.934, 6.487, 6.162], [3.983, 5.004, 13.879], [9.583, 1.3, 7.489], [5.411, 6.386, 5.467], [4.66, 1.943, 6.442], [0.157, 7.94, 5.22], [6.974, 6.236, 5.939], [1.059, 0.378, 11.807], [3.182, 1.862, 9.74], [8.873, 3.624, 11.839], [1.915, 0.639, 7.677], [9.534, 1.0, 5.885], [1.792, 3.168, 7.806], [2.84, 7.321, 5.302], [8.152, 7.243, 8.5], [7.395, 0.229, 8.104], [2.162, 9.77, 5.416], [4.149, 7.168, 7.603], [7.429, 4.682, 5.62], [3.195, 5.057, 6.387], [1.643, 8.293, 5.799], [4.535, 1.709, 12.151], [4.827, 6.625, 10.13], [9.048, 9.944, 5.618], [7.467, 2.858, 7.534], [7.309, 3.098, 11.38], [4.336, 3.971, 11.007], [7.068, 1.551, 10.792], [4.41, 3.12, 7.531], [1.981, 0.748, 6.032], [3.536, 2.505, 11.225], [0.611, 1.905, 9.777], [5.312, 9.07, 9.037], [2.03, 2.768, 11.86], [7.337, 3.072, 5.926], [9.196, 7.953, 7.472], [1.437, 8.235, 7.396], [0.399, 9.417, 11.465], [4.318, 6.069, 18.259], [6.962, 6.175, 18.217], [2.289, 0.998, 22.215], [0.537, 7.396, 22.639], [8.53, 4.495, 13.102], [2.292, 10.245, 20.631], [4.844, 10.086, 14.056], [5.79, 10.252, 20.627], [9.288, 0.999, 22.213], [5.79, 7.725, 20.828], [5.32, 4.317, 15.184], [5.789, 1.002, 22.211], [9.341, 9.528, 16.517], [6.839, 5.521, 15.245], [5.789, 2.475, 20.821], [9.143, 9.82, 18.476], [7.54, 8.839, 21.111], [7.54, 4.956, 22.584], [5.789, 6.251, 22.216], [0.541, 3.584, 21.113], [4.04, 4.956, 22.588], [6.094, 2.997, 14.053], [9.242, 0.949, 15.825], [8.695, 4.708, 15.091], [5.798, 8.335, 16.482], [2.581, 9.452, 16.58], [8.755, 1.162, 17.98], [1.639, 6.661, 17.633], [0.539, 4.954, 22.584], [9.29, 7.72, 20.818], [2.168, 4.301, 16.596], [7.542, 7.399, 22.638], [5.423, 3.424, 16.919], [7.54, 3.588, 21.11], [2.289, 7.717, 20.825], [7.489, 8.826, 18.934], [4.038, 8.837, 21.115], [6.058, 1.023, 13.72], [7.54, 10.206, 22.586], [0.538, 10.204, 22.582], [7.642, 3.668, 18.956], [2.289, 2.467, 20.823], [0.414, 2.023, 17.022], [4.064, 8.806, 18.961], [4.037, 7.397, 22.643], [5.76, 7.766, 18.275], [9.29, 2.47, 20.823], [0.473, 9.035, 18.942], [3.935, 3.564, 19.004], [2.471, 4.896, 18.495], [4.039, 3.588, 21.113], [2.246, 8.505, 18.168], [9.273, 9.472, 11.612], [9.463, 3.183, 18.018], [2.289, 6.248, 22.216], [5.789, 5.003, 20.629], [4.039, 2.147, 22.639], [4.041, 10.206, 22.588], [1.403, 2.626, 15.45], [7.538, 2.149, 22.636], [9.287, 10.248, 20.628], [0.678, 3.835, 18.993], [5.83, 4.577, 18.523], [9.29, 4.997, 20.627], [0.539, 2.146, 22.642], [0.282, 4.18, 14.756], [0.798, 5.81, 15.881], [9.636, 5.028, 17.076], [9.289, 6.25, 22.21], [0.324, 1.096, 14.605], [0.54, 8.834, 21.11], [2.292, 4.996, 20.632], [7.224, 8.011, 12.453], [5.097, 8.914, 11.928], [3.984, 7.647, 13.532], [4.554, 8.566, 15.166], [9.639, 6.586, 14.956], [4.027, 1.346, 17.546], [8.723, 5.853, 18.834], [2.261, 10.048, 14.218], [7.601, 0.416, 14.794], [0.216, 7.001, 13.263], [5.714, 3.682, 12.333], [7.717, 8.21, 15.019], [9.461, 6.908, 11.409], [8.564, 2.916, 16.04]]}, "run_times": ["melt and quench of 2 cells with the learned potential PET-MAD, 64 runs (158 atoms): 2,682 to 5,552 s each on 4 vCPUs (AMD EPYC, Intel Xeon).", "r²SCAN relaxation, 128 runs (158 atoms): 75 to 1,528 s each on 16 vCPUs (AMD EPYC, Intel Xeon).", "HSE06 single point, 4 runs (158 atoms): 374 to 922 s each on 16 vCPUs (AMD EPYC, Intel Xeon)."]}